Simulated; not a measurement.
{"formula": "Sr4CuZnW2O12", "space_group": "P4/m", "property": "dielectric response", "method": {"name": "r²SCAN finite displacements for the vibrations and the Born charges, by forces and Berry phases, and HSE06 perturbation theory for the electronic permittivity, at 0 K, in its magnetic order", "program": "dft", "known_error": "In our tests of this method on magnetic insulators in which HSE06 gave a value, most of them with a U, the electronic permittivity was typically 5% from the measured one (12 crystals, whose mean errors reached 10%), and the static one typically 7% (15, many measured at room temperature, whose mean errors reached 21%)."}, "notes": ["Perturbation theory here doesn't take r²SCAN with spin, so the electronic permittivity is HSE06's, on the same structure.", "The indices and the reflectance, at normal incidence, hold well below the gap and above the vibrations, and the polarisability is by Clausius and Mossotti's relation. A single permittivity is a mean over directions, and the single index and the reflectance follow from the mean electronic permittivity. The principal indices are listed lowest first, and the birefringence is their spread.", "Tensors have x along a and y in the plane of a and b, and a Born tensor is that of the atom at its site's listed position, with a row for each direction of the field. An element's sites are numbered in the structure's order.", "The listed frequencies are harmonic, at Γ and transverse, with each degenerate set given once. Stability away from Γ wasn't calculated.", "The values leave out spin–orbit coupling.", "The remaining notes are on the crystal's structure and ground state.", "r²SCAN can choose the wrong magnetic order, or give one to a crystal that really has none."], "caution": "Some of these results are doubtful; see the notes after them.", "structure": {"cell": {"a": 5.481, "c": 8.268}, "sites": [["Sr", "4i", 0, 0.5, 0.2506], ["Cu", "1a", 0, 0, 0], ["Zn", "1d", 0.5, 0.5, 0.5], ["W", "1b", 0, 0, 0.5], ["W", "1c", 0.5, 0.5, 0], ["O", "2g", 0, 0, 0.2688], ["O", "2h", 0.5, 0.5, 0.2331], ["O", "4j", 0.2165, 0.2948, 0], ["O", "4k", 0.1939, 0.7093, 0.5]], "relaxed_in": "r²SCAN", "starting_structure": "a calculated one from the Materials Project"}, "values": {"static_permittivity": 27.7, "electronic_permittivity": 4.28, "ionic_permittivity": 23.4, "refractive_index": 2.07, "principal_refractive_indices": [2.041, 2.082, 2.082], "birefringence": 0.042, "reflectance_below_the_gap": 0.121, "electronic_polarisability_Å3_per_formula_unit": 31.0, "static_permittivity_tensor": [[26.3, 0, 0], [0, 26.3, 0], [0, 0, 30.4]], "electronic_permittivity_tensor": [[4.34, 0, 0], [0, 4.34, 0], [0, 0, 4.16]], "born_charges_e": [{"site": "Sr", "mean": 2.56, "tensor": [[2.43, -0.05, 0], [0.07, 2.54, 0], [0, 0, 2.7]]}, {"site": "Cu", "mean": 2.73, "tensor": [[2.89, 0.15, 0], [-0.15, 2.89, 0], [0, 0, 2.4]]}, {"site": "Zn", "mean": 3.02, "tensor": [[3.05, 0.31, 0], [-0.31, 3.05, 0], [0, 0, 2.94]]}, {"site": "W1", "mean": 7.24, "tensor": [[7.33, -0.08, 0], [0.08, 7.33, 0], [0, 0, 7.07]]}, {"site": "W2", "mean": 7.84, "tensor": [[8.23, -0.34, 0], [0.34, 8.23, 0], [0, 0, 7.07]]}, {"site": "O1", "mean": -2.54, "tensor": [[-1.8, -0.04, 0], [0.04, -1.8, 0], [0, 0, -4.02]]}, {"site": "O2", "mean": -2.61, "tensor": [[-1.87, -0.01, 0], [0.01, -1.87, 0], [0, 0, -4.09]]}, {"site": "O3", "mean": -2.63, "tensor": [[-3.44, -1.37, 0], [-1.53, -2.73, 0], [0, 0, -1.7]]}, {"site": "O4", "mean": -2.57, "tensor": [[-2.48, 1.11, 0], [1.11, -3.4, 0], [0, 0, -1.82]]}], "infrared_active_frequencies_cm-1": [79, 107, 122, 130, 150, 155, 167, 189, 219, 247, 270, 295, 306, 348, 434, 590, 597, 617, 625], "permittivity_that_each_adds": [0.08, 3.19, 0.4, 4.5, 1.62, 0.02, 1.6, 3.38, 1.53, 0.32, 0.04, 3.3, 1.9, 0.03, 0.0, 0.28, 0.5, 0.14, 0.57], "other_optical_frequencies_cm-1": [54, 97, 99, 137, 140, 140, 188, 216, 218, 265, 281, 395, 435, 446, 466, 490, 581, 586, 730, 818, 846], "highest_polar_longitudinal_frequency_cm-1": 775}, "ground_state": {"method": "r²SCAN", "program": "dft", "energy_above_hull_meV_per_atom": 20, "magnetic_order": "antiferromagnetic"}, "notes_on_the_results": {"notes": ["Of the 23.4 that the ions add to the mean permittivity, 4.50 comes from the vibration at 131 cm⁻¹ (kinetic energy 65% Sr, 16% W and 13% O), 3.38 from that at 189 cm⁻¹ (48% O and 44% Zn) and 3.30 from that at 295 cm⁻¹ (55% O and 35% W). The lowest vibration that adds 0.1 or more is at 107 cm⁻¹ (80% Zn), and adds 3.19. The polar vibrations' mean frequency, weighted by what each adds and taken over inverse squares, is 162 cm⁻¹.", "The lowest optical vibration's kinetic energy is 95% O, and the highest one's 100% O.", "Where the gap without exact exchange is narrow or closed, as it is here, HSE06's electronic permittivity can be far off.", "Whether it has a gap depends on its magnetic state, since it is a metal in at least one other that was tried.", "The structure's symmetry forbids piezoelectricity.", "For comparison, the crystal was relaxed again and calculated wholly in PBEsol, with a U of 7 eV on Cu and 6.2 eV on W. Its volume there is 0.9% smaller. Its gap on the k-mesh is then 1.28 eV. That gives a mean electronic permittivity of 5.00 and a static one of 29.1, with the lowest vibration at 41 cm⁻¹. That relaxation, and any run in PBEsol with phonons or Berry phases, count in this record's times, but not in its values.", "The remaining notes are on the crystal's structure and ground state.", "Without a U, the gap in r²SCAN of a compound with moments on an open d shell can be several times too narrow."]}, "run_times": {"this_property": ["r²SCAN finite-difference Γ-point phonons with their ground state (40 atoms, 75 k-points, spin-polarised): 50 min on 16 vCPUs (Intel Xeon).", "r²SCAN single point with Berry-phase polarisation, 26 runs (40 atoms, 5×5×5 k-mesh, spin-polarised): 33 s to 3.9 min each on 16 vCPUs, summing to 67 min.", "HSE06 single point (40 atoms, 16 k-points, spin-polarised): 1.8 min on 16 vCPUs (Intel Xeon).", "HSE06 DFPT permittivity and Born charges with their ground state (40 atoms, 16 k-points, further k-points of its own for the field's response, spin-polarised): 21 min on 32 vCPUs (Intel Xeon).", "PBEsol+U single point, 2 runs (40 atoms, 3×3×3 k-mesh, spin-polarised): 26 to 41 s each on 4 vCPUs (AMD EPYC).", "PBEsol+U single point (40 atoms, 75 k-points, spin-polarised): 20 s on 16 vCPUs (AMD EPYC).", "PBEsol+U search for the lowest filling of the orbitals (40 atoms, 9 k-points, spin-polarised, light settings): 2.4 min on 4 vCPUs (AMD EPYC).", "PBEsol+U relaxation (40 atoms, 3×3×3 k-mesh, spin-polarised, 6 steps): 23 s on 16 vCPUs (AMD EPYC).", "PBEsol+U single point with band energies, 2 runs (40 atoms, 75 k-points, spin-polarised): 24 s (bands at 8 k-points) and 37 s (bands at 26 k-points) on 16 vCPUs (AMD EPYC).", "PBEsol+U DFPT Γ-point phonons, permittivity and Born charges with their ground state (40 atoms, 32 k-points, further k-points of its own for the field's response, spin-polarised): 11 min on 16 vCPUs (Intel Xeon).", "Together these used 46 vCPU-hours."]}}